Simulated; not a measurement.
{"formula": "Cs2AuVS4", "space_group": "Fddd", "property": "electric field gradients and quadrupole couplings", "method": {"name": "r²SCAN+rVV10", "program": "dft", "known_error": "These runs use's own PAW data, which differ from the ground state's."}, "notes": ["The gradients are for atoms at rest. Vzz is the tensor's principal value of largest size. A coupling is the size of eQVzz/h, for the isotope's tabulated quadrupole moment Q (Stone, IAEA, INDC(NDS)-0833, 2021).", "Spin–orbit coupling is left out, which can move the gradients at and beside Au. In our tests it moved some heavy elements' by next to nothing, and Bi's in Bi₂Se₃ by over half.", "The remaining notes are on the crystal's structure and ground state.", "The gap in r²SCAN+rVV10 is typically 20 to 30% too narrow, by our tests."], "caution": "Some of these results are doubtful; see the notes after them.", "structure": {"origin_choice": 2, "cell": {"a": 5.672, "b": 13.945, "c": 23.712}, "sites": [["Cs", "16g", 0.125, 0.125, 0.3016], ["Au", "8a", 0.125, 0.125, 0.125], ["V", "8b", 0.125, 0.125, 0.625], ["S", "32h", 0.0842, 0.2812, 0.821]], "relaxed_in": "r²SCAN+rVV10", "starting_structure": "a calculated one from the Alexandria database"}, "values": {"sites": {"Cs": {"Vzz_1e21_V_per_m2": -6.91, "asymmetry": 0.84, "isotope": "133Cs", "quadrupole_coupling_size_MHz": 0.573, "highest_NQR_line_MHz": 0.114}, "Au": {"Vzz_1e21_V_per_m2": -13.8, "asymmetry": 0.08, "Vzz_axis": "along a", "isotope": "197Au", "quadrupole_coupling_size_MHz": 182, "highest_NQR_line_MHz": 91.2}, "V": {"Vzz_1e21_V_per_m2": -0.65, "asymmetry": 0.5, "isotope": "51V", "quadrupole_coupling_size_MHz": 0.816, "highest_NQR_line_MHz": 0.17}, "S": {"Vzz_1e21_V_per_m2": 7.38, "asymmetry": 0.71, "isotope": "33S", "quadrupole_coupling_size_MHz": 12.4, "highest_NQR_line_MHz": 6.69}}}, "ground_state": {"method": "r²SCAN+rVV10", "program": "dft", "energy_above_hull_meV_per_atom": 16, "magnetic_order": "none"}, "notes_on_the_results": {"notes": ["By Löwdin's projections in the DFT code, Au's d orbitals hold 9.61 electrons, and dxy + dx²−y² − (dxz + dyz)/2 − dz² is +0.06, with z along the axis of Vzz. These counts move charge from anions to cations, so they compare only between sites with like neighbours, and to about 0.03 electron. A positive imbalance makes Vzz more positive, but uneven p orbitals, which aren't counted, often outweigh it.", "The gradient at Au is less sure than the known error says. Those of linear gold(I) were 11 to 38% too small, and those of square-planar gold(III) up to 1.9 mm/s off, most of all where the measured one is near zero.", "Where the asymmetry is near 1, Vzz's sign and axis say little."]}, "run_times": {"this_property": ["r²SCAN+rVV10 single point with electric field gradients (16 atoms, 80 k-points): 42 s on 4 vCPUs (Intel Xeon).", "r²SCAN+rVV10 single point (16 atoms, 80 k-points): 60 s on 4 vCPUs (Intel Xeon).", "Together these used 6.8 vCPU-minutes."]}}